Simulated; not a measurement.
{"formula": "Ca4SnSe5", "space_group": "C2/m", "property": "band gap", "method": {"name": "HSE06, without phonons or spin–orbit coupling, but for the values that name the coupling", "program": "dft", "known_error": "In our tests on 150 semiconductors to which it gave 1 to 4 eV, HSE06 missed the measured gap by 0.3 eV on average, and was up to about 1 eV too narrow in ionic ones."}, "notes": ["HSE06's band edges were sought on its k-mesh, at points where the ground state's bands lie at or near their edges, and where its own levels pointed to a narrower gap. So a place that symmetry doesn't fix is usually taken from those bands, and is only rough.", "The change that spin–orbit coupling makes to the gap is from HSE06 made self-consistent with it.", "Coordinates of k are in the reciprocal axes of the conventional cell."], "values": {"band_gap_eV": 2.5, "gap_type": "indirect", "valence_top_at": "near k = (0.01, 0.09, −0.5)", "conduction_bottom_at": "zone-boundary point k = (1, 0, 0)", "least_direct_gap_eV": 2.8, "least_direct_gap_at": "zone-boundary point k = (1, 0, 0)", "band_gap_with_spin_orbit_eV": 2.48, "least_direct_gap_with_spin_orbit_eV": 2.79}, "measured": ["Measured on Sn0.2Ca0.8Se (alloy, Fm-3m): band gap 2.0 eV (film)."], "structure": {"cell": {"a": 13.953, "b": 4.191, "c": 10.306, "beta": 119.58}, "sites": [["Ca", "4i", 0.202, 0, 0.798], ["Ca", "4i", 0.4024, 0, 0.6022], ["Sn", "2a", 0, 0, 0], ["Se", "2c", 0, 0, 0.5], ["Se", "4i", 0.2011, 0, 0.3041], ["Se", "4i", 0.3966, 0, 0.1022]], "relaxed_in": "r²SCAN+rVV10", "starting_structure": "a calculated one from the Alexandria database"}, "ground_state": {"method": "r²SCAN+rVV10", "program": "dft", "energy_above_hull_meV_per_atom": 30, "band_gap_eV": 2.06, "band_gap_with_spin_orbit_eV": 2.05, "magnetic_order": "none"}, "run_times": {"this_property": ["HSE06 single point with band energies, 2 runs (10 atoms): 18 s (24 k-points, bands at 1 k-point) and 25 s (36 k-points, bands at 6 k-points) on 16 vCPUs (AMD EPYC).", "HSE06+SOC single point with band energies (10 atoms, 24 k-points, bands at 1 k-point): 2.8 min on 16 vCPUs (AMD EPYC).", "Together these used 56 vCPU-minutes."]}}